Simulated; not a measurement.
{"title": "First ligand exchange, on Ge(100)-(2×1), with one OH and one H on each dimer, and every OH on the same side of the row: ZnEt₂ binds at O–H and loses Et as C₂H₆", "sort": "first ligand exchange", "process": "Steps of this sort occur in a precursor's half-cycle of atomic layer deposition. These molecules and this surface are one of many combinations that were calculated for comparison, and need not be a working process.", "equation": "O–H* + ZnEt₂ → O–ZnEt* + C₂H₆", "notation": "A star marks what is bound to the surface. Et is ethyl.", "surface": "Ge(100)-(2×1), with one OH and one H on each dimer, and every OH on the same side of the row", "molecules": ["ZnEt₂, diethylzinc (DEZ)", "C₂H₆, ethane"], "series": [{"series": "on several surfaces: ZnEt₂ binds at X–H and loses Et as C₂H₆", "what_changes": "the surface", "here": "Ge(100)-(2×1), with one OH and one H on each dimer, and every OH on the same side of the row"}], "method": {"slab": "The slab was cut from the bulk crystal, with 7 atomic layers and an H-capped back. The lowest 2 layers and their H are held. The best arrangements from annealing with the learned potential PET-MAD-S were at most 0.01 eV lower in DFT. The cell has r²SCAN+rVV10's own lattice constants. For this record DFT relaxed all but the 32 held atoms of the slab's 84 (Ge₅₆H₂₄O₄), in a periodic cell of 11.31 by 11.31 Å at 90° (1.28 nm²) that is 27.5 Å high.", "dft": "Plane-wave PAW DFT in our DFT code, with a cutoff of 540 eV (around which the plane waves fade out), a 2×2 mesh of k-points shifted from Γ by 0.5 and 0.5 of a step, Gaussian smearing of 0.01 eV and a dipole correction. Each gas is one molecule in a box, at the same cutoff. Structures were converged on r²SCAN+rVV10's own forces, to 0.03 eV/Å unless a doubt says otherwise, by our optimiser, in which a learned potential only chooses the next point. Each energy is then a single point with a search for lower electronic states, magnetic ones included. The values in HSE06-D3(BJ), rev-vdW-DF2, RPBE and ωB97M-V are such single points on r²SCAN+rVV10's structures, and not those methods' own minima or saddles. RPBE has no dispersion term, so can put a state that dispersion binds, as it does a large adsorbed molecule, far too high.", "search": "Paths were searched with the potential PET-MAD (PET-MAD-S 1.6, learned from r²SCAN without spin), with D3(BJ) added. From 6 choices of reacting atoms it relaxed 224 poses with the bonds half made, tried to climb from 32 of them to saddles, and drove the bonds from 20 other starts, and found 52 paths, repeats included. The choices were of these sorts: at an OH bonded to one Ge, with that group's own hydrogen; at an OH bonded to one Ge, with that group's own hydrogen, from a start that also touches an OH bonded to one Ge. A second learned potential made 191 further searches for saddles and relaxed 200 poses of the adsorbed gas. The path that is given began as the second potential's proposal. 9 of the lowest paths were then tried in DFT. The record gives one that runs downhill from the gas if there is one, and otherwise the lowest, preferring those without side reactions. Each saddle has a negative curvature in DFT, and was followed down on both sides. A lower path, or another reaction altogether, may exist. Any barrier between the gas and the path's start wasn't searched for in DFT.", "zero_point_terms": "They are harmonic, from the vibrations of 17 atoms at and around the reacting bonds, with all the others held. Each is for r²SCAN+rVV10's own states, and needn't suit a method whose value is between others. None is given for a value whose free molecule isn't wholly among those atoms.", "warnings": "The optimiser's points go through the program's interface for dynamics, which can warn of a trajectory's energy whenever the search jumps to an unrelated structure. A real change of electronic state at a given structure shows against its single point, and is then listed as a doubt."}, "known_errors": ["This sort of step missed our check against measurements. Against 4 measured apparent activation energies, of silanes with silica's OH and of water with Al–CH₃, with zero-point terms added, r²SCAN+rVV10 was off by 0.27 eV on average (31% of their mean size), and too low in 2. On the same structures the error was 0.26 eV (30%) in HSE06-D3(BJ), 0.28 eV (33%) in rev-vdW-DF2, 0.48 eV (56%) in RPBE. Of 5 differences over 0.3 eV between those cases, r²SCAN+rVV10 had the right sign in 3, and was off by 0.45 eV (55%) on average. One reference was measured in supercritical CO₂, and one is our slope through two measured rates. No barrier of a metal precursor, or on a nitride, was checked. As a rough test of energies, one molecule's ligand exchanges in r²SCAN+rVV10 released this share of a whole cycle's measured heat, which includes the film's condensation: 72% for Al₂O₃.", "In 97 random steps of this kind, searched with one potential, a second search with twice the tries found a path more than 0.1 eV lower, or one with no barrier, in 16, where barriers averaged 0.9 eV. Three slower ones hadn't ended, and neither search can find a mechanism that wasn't among its routes.", "On our structures, mostly of non-metals, VASP's single points repeated 133 of r²SCAN+rVV10's barriers to 0.008 eV on average (1% of their mean size), and 159 reaction energies to 0.012 eV (1%). A finer k-mesh moved such values by under 0.01 eV on average (under 1%), and by 0.17 eV at most.", "Energies are electronic ones, extrapolated to no smearing, with no zero-point, thermal or entropy terms and no spin–orbit coupling. They hold for this slab and coverage, and the slab's size wasn't varied for this case."], "reacting_bonds": {"site_and_mechanism": "at an OH bonded to one Ge, with that group's own hydrogen, from a start that also touches an OH bonded to one Ge", "bonds_to_form": ["H76–C87", "Zn85–O75"], "bonds_to_break": ["O75–H76", "Zn85–C87"], "pairs_that_the_search_drew_together": ["Zn85–O73"]}, "outcome": "One saddle was found on the path.", "values": [{"quantity": "barrier", "definition": "The energy of the saddle less that of the adsorbed complex. The path itself starts 0.11 eV above the latter, and no barrier between those two was calculated.", "eV": {"r²SCAN+rVV10": 0.71, "HSE06-D3(BJ)": 0.78, "rev-vdW-DF2": 0.74, "RPBE": 0.54, "ωB97M-V": 0.88}, "agreement": "The slab's 4 methods with dispersion span 0.17 eV, or 24% of r²SCAN+rVV10's value.", "zero_point_term_to_add_eV": {"r²SCAN+rVV10": -0.1}}, {"quantity": "saddle's energy from the gas", "definition": "The energy of the saddle less that of the reactants apart. It's negative where the saddle lies below the gas's level.", "eV": {"r²SCAN+rVV10": -0.12, "HSE06-D3(BJ)": -0.05, "rev-vdW-DF2": 0.08, "RPBE": 0.97, "ωB97M-V": 0.1}, "agreement": "The slab's 4 methods with dispersion disagree on the sign, and span 0.22 eV, or 183% of r²SCAN+rVV10's value. RPBE, without dispersion, has the opposite sign to r²SCAN+rVV10."}, {"quantity": "reverse barrier", "definition": "The energy of the saddle less that of the path's end.", "eV": {"r²SCAN+rVV10": 1.54, "HSE06-D3(BJ)": 1.54, "rev-vdW-DF2": 1.51, "RPBE": 1.64, "ωB97M-V": 1.68}, "agreement": "The slab's 4 methods with dispersion span 0.17 eV, or 11% of r²SCAN+rVV10's value.", "zero_point_term_to_add_eV": {"r²SCAN+rVV10": -0.15}}, {"quantity": "largest rise", "definition": "Each method's own largest rise from one state to a later one, between the reactants and the products, among the states that it calculated. In r²SCAN+rVV10 it's from the adsorbed complex to the saddle.", "eV": {"r²SCAN+rVV10": 0.71, "HSE06-D3(BJ)": 0.78, "rev-vdW-DF2": 0.74, "RPBE": 0.97, "ωB97M-V": 0.88}, "agreement": "The slab's 4 methods with dispersion span 0.17 eV, or 24% of r²SCAN+rVV10's value.", "zero_point_term_to_add_eV": {"r²SCAN+rVV10": -0.1}}, {"quantity": "adsorption energy", "definition": "The energy of the adsorbed complex less that of the reactants apart. It's negative where the gas binds, before it reacts. Only places near the reacting sites were searched.", "eV": {"r²SCAN+rVV10": -0.83, "HSE06-D3(BJ)": -0.83, "rev-vdW-DF2": -0.65, "RPBE": 0.43, "ωB97M-V": -0.78}, "agreement": "The slab's 4 methods with dispersion agree on the sign, and span 0.18 eV, or 22% of r²SCAN+rVV10's value. RPBE, without dispersion, has the opposite sign to r²SCAN+rVV10."}, {"quantity": "reaction energy", "definition": "The energy of the products apart less that of the reactants apart. It's negative where the step releases energy. The surface after was relaxed from this path's end, and may not be in its lowest form.", "eV": {"r²SCAN+rVV10": -1.47, "HSE06-D3(BJ)": -1.42, "rev-vdW-DF2": -1.3, "RPBE": -0.84, "ωB97M-V": -1.38}, "agreement": "The slab's 4 methods with dispersion agree on the sign, and span 0.17 eV, or 12% of r²SCAN+rVV10's value. RPBE, without dispersion, has the same sign as r²SCAN+rVV10."}, {"quantity": "reaction energy before anything leaves", "definition": "The energy of the path's end less that of the reactants apart.", "eV": {"r²SCAN+rVV10": -1.66, "HSE06-D3(BJ)": -1.59, "rev-vdW-DF2": -1.43, "RPBE": -0.67, "ωB97M-V": -1.58}, "agreement": "The slab's 4 methods with dispersion agree on the sign, and span 0.23 eV, or 14% of r²SCAN+rVV10's value. RPBE, without dispersion, has the same sign as r²SCAN+rVV10."}, {"quantity": "desorption energy of what leaves", "definition": "The energy of the products apart less that of the path's end. It includes the surface's relaxation afterwards, and no barrier to it was searched for.", "eV": {"r²SCAN+rVV10": 0.2, "HSE06-D3(BJ)": 0.17, "rev-vdW-DF2": 0.12, "RPBE": -0.17, "ωB97M-V": 0.2}, "agreement": "The slab's 4 methods with dispersion agree on the sign, and span 0.08 eV, or 40% of r²SCAN+rVV10's value. RPBE, without dispersion, has the opposite sign to r²SCAN+rVV10.", "zero_point_term_to_add_eV": {"r²SCAN+rVV10": -0.04}}], "rate_constants": {"about": "log₁₀ of rates in s⁻¹ over one saddle at one site, by harmonic transition-state theory. Each takes its method's energies, and r²SCAN+rVV10's quantum vibrations of the atoms that the zero-point terms cover, with those under 50 cm⁻¹ raised to that. The spread is that of the methods with dispersion. It isn't the whole error, since tunnelling, other paths, anharmonic motion and the other atoms' entropy are left out. None is given where a barrier is too low for the theory, or from a molecule that the method binds by under 3kT. They haven't been checked against measurements, and aren't rates of growth or etching.", "tables": [{"of": "From the adsorbed complex over the saddle. The molecule can desorb instead, so this doesn't rank gases by how readily they react.", "rates": [{"celsius": 100, "log10_per_second": {"r²SCAN+rVV10": 3.9, "HSE06-D3(BJ)": 2.9, "rev-vdW-DF2": 3.5, "RPBE": null, "ωB97M-V": 1.6}, "spread_in_decades": 2.3}, {"celsius": 200, "log10_per_second": {"r²SCAN+rVV10": 5.6, "HSE06-D3(BJ)": 4.9, "rev-vdW-DF2": 5.3, "RPBE": null, "ωB97M-V": 3.8}, "spread_in_decades": 1.8}, {"celsius": 300, "log10_per_second": {"r²SCAN+rVV10": 6.8, "HSE06-D3(BJ)": 6.1, "rev-vdW-DF2": 6.5, "RPBE": null, "ωB97M-V": 5.2}, "spread_in_decades": 1.6}, {"celsius": 400, "log10_per_second": {"r²SCAN+rVV10": 7.6, "HSE06-D3(BJ)": 7.0, "rev-vdW-DF2": 7.3, "RPBE": null, "ωB97M-V": 6.3}, "spread_in_decades": 1.3}]}, {"of": "Backwards from the path's end over the saddle. The molecule can desorb instead, so this doesn't rank gases by how readily they react.", "rates": [{"celsius": 100, "log10_per_second": {"r²SCAN+rVV10": -7.0, "HSE06-D3(BJ)": -6.9, "rev-vdW-DF2": null, "RPBE": null, "ωB97M-V": -8.8}}, {"celsius": 200, "log10_per_second": {"r²SCAN+rVV10": -3.0, "HSE06-D3(BJ)": -3.0, "rev-vdW-DF2": null, "RPBE": null, "ωB97M-V": -4.5}}, {"celsius": 300, "log10_per_second": {"r²SCAN+rVV10": -0.4, "HSE06-D3(BJ)": null, "rev-vdW-DF2": null, "RPBE": null, "ωB97M-V": -1.6}}]}]}, "notes": ["A separate search over sites and conformers found no product of this equation alone that lies more than 0.05 eV below this path's."], "states": {"about": "All of these are r²SCAN+rVV10's, unless a key names another method. An atom's number is its place in the cell, and a bonded neighbour is any atom within about 1.3 times the sum of the covalent radii, which at a saddle can be a mere contact. Energies count from the surface before the step, with any arriving gas far away. An imaginary wavenumber is from DFT's curvature along a direction that the optimiser's model gave, so its size is a lower limit. Stiff vibrations are the harmonic ones above 1300 cm⁻¹, of the atoms around the reacting bonds alone. Bader's charges are left out where their basins were doubtful, and on a slab with covalent bonds between like atoms, where their signs can mislead. Löwdin's are on another scale, and are too positive by the electrons that their orbitals miss, as their mean shows. A slab's gap and edges are those of the whole thin slab at its k-points, surface states and underside included, so they aren't the material's own. Those points omit Γ, so they can overstate even the slab's gap, and serve only to compare states. Where a molecule has no bound empty level, its LUMO is a state of its box. The dipole is the whole cell's, and is positive where its positive end is on top.", "in_order": [{"state": "the surface before the step", "is": "a minimum", "lengths_Å": {"O75–H76": 0.96}, "stiff_vibrations_per_cm": [3791, 3794], "bonded_neighbours_Å": {"O73": "H74 0.96, Ge49 1.80", "O75": "H76 0.96, Ge50 1.80", "H76": "O75 0.96"}, "loewdin_charges_e": {"O73": -0.72, "O75": -0.73, "H76": 0.42, "mean of all atoms": 0.03}, "gap_eV": {"r²SCAN+rVV10": 1.4, "HSE06-D3(BJ)": 1.8}, "band_edges_from_the_vacuum_eV": {"r²SCAN+rVV10": {"highest_filled": -5.07, "lowest_empty": -3.67}, "HSE06-D3(BJ)": {"highest_filled": -5.31, "lowest_empty": -3.5}}, "dipole_e_Å": -0.13}, {"state": "the arriving gas", "is": "a molecule of ZnC₄H₁₀", "lengths_Å": {"Zn85–C87": 1.93}, "bonded_neighbours_Å": {"Zn85": "C94 1.93, C87 1.93", "C87": "H92 1.10, H91 1.10, C86 1.53, Zn85 1.93"}, "loewdin_charges_e": {"Zn85": 1.12, "C87": -0.78, "mean of all atoms": 0.04}, "homo_lumo_gap_eV": {"r²SCAN+rVV10": 5.15, "HSE06-D3(BJ)": 5.59}}, {"state": "the adsorbed complex", "is": "a minimum off the path, the lowest that was found with the gas whole, which may lie at another site", "energy_eV": -0.83, "lengths_Å": {"Zn85–C87": 1.95, "Zn85–O81": 2.28, "Zn85–H78": 2.49}, "bonded_neighbours_Å": {"H78": "Ge52 1.54", "O81": "H82 0.98, Ge55 1.83, Zn85 2.28", "Zn85": "C94 1.95, C87 1.95, O81 2.28", "C87": "H91 1.10, H92 1.10, C86 1.53, Zn85 1.95"}, "loewdin_charges_e": {"H78": -0.04, "O81": -0.76, "Zn85": 1.2, "C87": -0.76, "mean of all atoms": 0.03}, "gap_eV": {"r²SCAN+rVV10": 1.39, "HSE06-D3(BJ)": 1.79}, "dipole_e_Å": -0.27, "other_bonds_since_the_reactants": "O81–Zn85 formed"}, {"state": "the path's start", "is": "a minimum", "energy_eV": -0.71, "lengths_Å": {"H76–C87": 2.29, "Zn85–O75": 3.26, "O75–H76": 0.97, "Zn85–C87": 1.96, "Zn85–O73": 2.29}}, {"state": "the saddle", "is": "a saddle", "energy_eV": -0.12, "lengths_Å": {"H76–C87": 1.44, "Zn85–O75": 2.23, "O75–H76": 1.21, "Zn85–C87": 2.14, "Zn85–O73": 2.21}, "angles_deg": {"O75–H76–C87": 170, "Zn85–C87–H76": 58, "H76–O75–Zn85": 55, "C87–Zn85–O75": 74}, "imaginary_wavenumber_per_cm": 1165, "bonded_neighbours_Å": {"O73": "H74 0.97, Ge49 1.84, Zn85 2.21", "O75": "H76 1.21, Ge50 1.76, Zn85 2.23", "H76": "O75 1.21, Zn85 1.83", "Zn85": "H76 1.83, C94 1.95, C87 2.14, O73 2.21, O75 2.23", "C87": "H91 1.10, H92 1.10, C86 1.53, Zn85 2.14"}, "loewdin_charges_e": {"O73": -0.76, "O75": -0.81, "H76": 0.26, "Zn85": 1.31, "C87": -0.67, "mean of all atoms": 0.03}, "gap_eV": {"r²SCAN+rVV10": 1.38, "HSE06-D3(BJ)": 1.78}, "dipole_e_Å": -0.17}, {"state": "the path's end", "is": "a minimum", "energy_eV": -1.66, "lengths_Å": {"H76–C87": 1.09, "Zn85–O75": 1.83, "O75–H76": 2.84, "Zn85–C87": 3.12, "Zn85–O73": 2.26}, "bonded_neighbours_Å": {"O73": "H74 0.97, Ge49 1.84, Zn85 2.26", "O75": "Ge50 1.75, Zn85 1.83", "H76": "C87 1.09", "Zn85": "O75 1.83, O73 2.26, C94 1.93", "C87": "H91 1.09, H76 1.09, H92 1.09, C86 1.52"}, "loewdin_charges_e": {"O73": -0.76, "O75": -0.94, "H76": 0.18, "Zn85": 1.3, "C87": -0.45, "mean of all atoms": 0.03}, "gap_eV": {"r²SCAN+rVV10": 1.37, "HSE06-D3(BJ)": 1.78}, "dipole_e_Å": -0.05}, {"state": "the surface after the step", "is": "a minimum", "lengths_Å": {"Zn85–O75": 1.82, "Zn85–O73": 2.24}, "stiff_vibrations_per_cm": [1446, 3014, 3053, 3784], "bonded_neighbours_Å": {"O73": "H74 0.96, Ge49 1.84, Zn85 2.24", "O75": "Ge50 1.75, Zn85 1.82", "Zn85": "O75 1.82, O73 2.24, C94 1.93"}, "loewdin_charges_e": {"O73": -0.77, "O75": -0.95, "Zn85": 1.3, "mean of all atoms": 0.03}, "gap_eV": {"r²SCAN+rVV10": 1.37, "HSE06-D3(BJ)": 1.78}, "band_edges_from_the_vacuum_eV": {"r²SCAN+rVV10": {"highest_filled": -4.98, "lowest_empty": -3.6}, "HSE06-D3(BJ)": {"highest_filled": -5.22, "lowest_empty": -3.44}}, "dipole_e_Å": -0.08}, {"state": "the leaving gas", "is": "a molecule of C₂H₆", "lengths_Å": {"H76–C87": 1.09}, "bonded_neighbours_Å": {"H76": "C87 1.09", "C87": "H91 1.09, H92 1.09, H76 1.09, C86 1.52"}, "loewdin_charges_e": {"H76": 0.2, "C87": -0.44, "mean of all atoms": 0.04}, "homo_lumo_gap_eV": {"r²SCAN+rVV10": 8.37, "HSE06-D3(BJ)": 8.77}}]}, "structures": {"about": "Positions in Å of the reacting groups and the atoms that hold them, with the vacuum along +z. The slab is periodic in its plane, so two bonded atoms may be printed a cell apart. The minima and saddles are r²SCAN+rVV10's.", "the path's start": "Ge49 6.14 5.05 15.21; Ge50 9.08 8.00 15.26; O73 5.45 5.39 16.85; H74 4.79 4.72 17.09; O75 8.90 8.76 16.88; H76 8.06 8.53 17.31; Zn85 6.83 6.63 18.21; C86 6.09 9.47 18.84; C87 5.86 8.30 17.87; H88 5.36 10.28 18.70; H89 6.00 9.14 19.88; H90 7.08 9.91 18.73; H91 5.96 8.64 16.83; H92 4.82 7.96 17.94; C93 7.32 3.95 19.30; C94 8.02 5.23 18.82; H95 6.67 3.53 18.53; H96 8.04 3.17 19.57; H97 6.71 4.14 20.18; H98 8.67 5.62 19.61; H99 8.71 4.99 17.99", "the saddle": "Ge49 6.24 5.12 15.18; Ge50 9.02 7.89 15.34; O73 5.87 5.71 16.89; H74 5.51 5.00 17.43; O75 8.53 8.14 17.01; H76 7.40 8.45 17.29; Zn85 7.14 6.90 18.25; C86 6.33 9.89 18.81; C87 6.09 8.73 17.84; H88 5.45 10.53 18.93; H89 6.61 9.52 19.80; H90 7.16 10.52 18.46; H91 5.76 9.08 16.85; H92 5.24 8.12 18.18; C93 6.89 4.33 19.62; C94 7.71 5.62 19.60; H95 6.98 3.77 18.68; H96 7.22 3.65 20.42; H97 5.83 4.51 19.80; H98 7.66 6.11 20.58; H99 8.76 5.40 19.43", "the path's end": "Ge49 6.26 5.16 15.17; Ge50 8.97 7.89 15.33; O73 6.06 5.89 16.85; H74 5.63 5.29 17.47; O75 8.40 8.18 16.95; H76 5.71 8.97 17.44; Zn85 7.61 6.99 18.08; C86 6.37 9.93 19.28; C87 5.37 9.12 18.47; H88 6.03 10.07 20.30; H89 7.35 9.45 19.31; H90 6.52 10.92 18.84; H91 4.40 9.63 18.41; H92 5.19 8.14 18.91; C93 6.25 5.06 19.85; C94 7.34 6.12 19.80; H95 6.45 4.23 19.17; H96 6.14 4.62 20.84; H97 5.26 5.47 19.59; H98 7.13 6.91 20.53; H99 8.30 5.69 20.10"}, "run_times": ["search for the step's paths with the learned potential PET-MAD and D3(BJ) (99 atoms): 1,646 s on 16 vCPUs (Intel Xeon).", "first guesses at the step's saddles with the learned potential PET-MAD and D3(BJ) (99 atoms): 369 s on 16 vCPUs (AMD EPYC).", "searches for saddles and their ends with a learned potential, and not DFT, 3 runs (99 atoms): 42 to 187 s each on one shared H100.", "turning groups about their bonds, with no energies: 4 s on 4 vCPUs (AMD EPYC).", "relaxations with a learned potential, and not DFT, 2 runs (91 to 99 atoms): 34 to 50 s each on one shared H100.", "checks of the proposed structures with the learned potential PET-MAD and D3(BJ), 2 runs (99 atoms): 35 to 135 s each on 8 vCPUs (AMD EPYC, Intel Xeon).", "r²SCAN+rVV10 relaxation in our DFT code, with the learned potential PET-MAD choosing the steps, 10 runs (84 to 99 atoms): 64 to 449 s each on 16 vCPUs (AMD EPYC, AMD EPYC 9755, Intel Xeon, Intel Xeon 6975P-C).", "r²SCAN+rVV10 single point in our DFT code, with a search for lower electronic states, 13 runs (84 to 99 atoms): 109 to 563 s each on 16 vCPUs (AMD EPYC, AMD EPYC 9R45, Intel Xeon, Intel Xeon 6975P-C).", "r²SCAN+rVV10 relaxation of a molecule in our DFT code, with the learned potential PET-MAD choosing the steps, 3 runs (8 to 15 atoms): 19 to 30 s each on 8 vCPUs (AMD EPYC).", "r²SCAN+rVV10 single point of a molecule in our DFT code, with a search for lower electronic states, 3 runs (8 to 15 atoms): 16 to 37 s each on 8 vCPUs (AMD EPYC).", "r²SCAN+rVV10 search for saddles and their ends in our DFT code, with the learned potential PET-MAD choosing the steps (99 atoms): 3,748 s on 16 vCPUs (Intel Xeon 6975P-C).", "search for the lowest product with the learned potential PET-MAD and D3(BJ) (99 atoms): 371 s on 16 vCPUs (AMD EPYC).", "rev-vdW-DF2 single point of a molecule in our DFT code, with a search for lower electronic states, 2 runs (8 to 15 atoms): 21 s each on 8 vCPUs (AMD EPYC, Intel Xeon).", "RPBE single point of a molecule in our DFT code, with a search for lower electronic states, 2 runs (8 to 15 atoms): 10 to 12 s each on 8 vCPUs (AMD EPYC, Intel Xeon).", "HSE06-D3(BJ) single point of a molecule in our DFT code, with a search for lower electronic states, 2 runs (8 to 15 atoms): 30 to 31 s each on 8 vCPUs (AMD EPYC, Intel Xeon).", "ωB97M-V single point of a molecule in our DFT code, with a search for lower electronic states, 2 runs (8 to 15 atoms): 63 to 85 s each on 8 vCPUs (AMD EPYC, Intel Xeon).", "rev-vdW-DF2 single point in our DFT code, with a search for lower electronic states (84 atoms): 155 s on 16 vCPUs (AMD EPYC).", "RPBE single point in our DFT code, with a search for lower electronic states (84 atoms): 106 s on 16 vCPUs (AMD EPYC).", "HSE06-D3(BJ) single point in our DFT code, with a search for lower electronic states (84 atoms): 28 s on one H200.", "ωB97M-V single point in our DFT code, with a search for lower electronic states (84 atoms): 53 s on one H200.", "rev-vdW-DF2 single points on 4 structures in our DFT code, with a search for lower electronic states (99 atoms): 391 s on 16 vCPUs (AMD EPYC).", "RPBE single points on 4 structures in our DFT code, with a search for lower electronic states (99 atoms): 387 s on 16 vCPUs (AMD EPYC 9R45).", "HSE06-D3(BJ) single points on 4 structures in our DFT code, with a search for lower electronic states (99 atoms): 5,750 s on 16 vCPUs (Intel Xeon 6975P-C).", "ωB97M-V single points on 4 structures in our DFT code, with a search for lower electronic states (99 atoms): 18,379 s on 16 vCPUs (Intel Xeon).", "r²SCAN+rVV10 force constants by finite differences in our DFT code, 5 runs (84 to 99 atoms): 985 to 2,914 s each on 16 vCPUs (AMD EPYC, Intel Xeon, Intel Xeon 6975P-C).", "r²SCAN+rVV10 force constants by finite differences in our DFT code, 2 runs (8 to 15 atoms): 259 to 366 s each on 8 vCPUs (AMD EPYC, Intel Xeon)."]}